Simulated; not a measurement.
{"formula": "Zr2Se", "space_group": "Pnnm", "property": "surface energy and work function", "of": {"face": "(1 1 0)", "terminations": ["Zr2Se, with Zr at 0.30 Å beneath it as cut", "Se, with Zr at 0.86 Å beneath it as cut"]}, "method": {"name": "r²SCAN on a slab", "program": "dft", "known_error": "In our r²SCAN tests, work functions were 0.2 eV too low on average and up to 0.7 (37 faces of 16 crystals), and five elements' mean surface energies within 21% of measurement; compounds' are untested."}, "notes": ["The surface stress is rough: in our test on one face of a metal, it went from 0.8 to 1.9 N/m with the mesh and the thickness.", "The cut breaks 25.8 Zr–Zr (3.16 to 3.76 Å) and 21.7 Zr–Se (2.74 to 2.95 Å) bonds per nm², for the two new faces together.", "The slab's two sides differ, so its energy and stress are their means, and any pair of numbers is in the order of the terminations.", "The slab is bare and stoichiometric. A learned potential (PET-OMat) chose its cut and starting positions, from which r²SCAN relaxed it, with its middle held. A reconstruction may have been missed, and no other thickness was tried."], "caution": "The crystal's structure or ground state is in some doubt; see the notes after the results.", "values": {"mean_surface_energy_J_per_m2": 1.38, "work_function_eV": [3.75, 3.73], "mean_tensile_surface_stress_averaged_over_directions_N_per_m": 1.4, "outer_atoms_move_out_from_slab_middle_A": [{"Se": 0.01, "Zr": {"least": -0.38, "greatest": -0.15}}, {"Se": -0.1}]}, "structure": {"cell": {"a": 12.695, "b": 15.857, "c": 3.624}, "sites": [["Zr", "4g", 0.0322, 0.1105, 0], ["Zr", "4g", 0.0843, 0.5805, 0], ["Zr", "4g", 0.3002, 0.7038, 0], ["Zr", "4g", 0.3509, 0.4767, 0], ["Zr", "4g", 0.378, 0.9236, 0], ["Zr", "4g", 0.4213, 0.247, 0], ["Se", "4g", 0.078, 0.293, 0], ["Se", "4g", 0.1833, 0.8491, 0], ["Se", "4g", 0.2534, 0.0801, 0]], "relaxed_in": "r²SCAN", "starting_structure": "a measured one from the Crystallography Open Database", "slab": {"atoms": 72, "thickness_A": 19.8, "surface_cell": {"a": 3.62, "b": 20.31, "gamma": 90.0}}}, "ground_state": {"method": "r²SCAN", "program": "dft", "energy_above_hull_meV_per_atom": 0, "magnetic_order": "none"}, "notes_on_the_results": {"notes": ["Another cut of this face gives 1.4 J/m², as the mean of its two sides.", "The remaining notes are on the crystal's structure and ground state.", "Learned potentials relaxed some other structures of this formula and put them higher, and DFT didn't calculate them, so one may still be lower."]}, "run_times": {"this_property": ["The learned potential PET-OMat, first guess at the structure, which DFT may not use (36 atoms): 7 s on 4 vCPUs (AMD EPYC).", "The learned potential PET-OMat, screening and relaxations of candidate slabs, 4 runs: from 39 s (at most 112 atoms, 1 face) to 4.1 min (at most 112 atoms, 11 faces) on 16 vCPUs, summing to 7.0 min.", "r²SCAN relaxation in a fixed cell, 5 runs (cell with vacuum): from 92 s (36 atoms, 30 k-points, 6 steps) to 7.5 min (72 atoms, 20 k-points, 8 steps) on 16 vCPUs (AMD EPYC), summing to 20 min.", "r²SCAN single point, 8 runs: from 64 s (36 atoms, 315 k-points) to 4.7 min (72 atoms, 45 k-points, cell with vacuum) on 16 vCPUs (AMD EPYC), summing to 19 min.", "Together these used 12 vCPU-hours.", "These runs were for 5 cuts of its faces together."]}}